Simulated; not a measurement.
{"formula": "Sr2Zn2Sb2O", "space_group": "P6_3/mmc", "property": "Mössbauer parameters", "of": {"nucleus": "121Sb"}, "method": {"name": "r²SCAN", "program": "dft", "known_error": "In our tests its isomer shifts missed 16 measured ones by 0.5 mm/s on average, and its quadrupole couplings missed 83 measured ones of various elements, three of them Sb's, by 10% in the median."}, "notes": ["The parameters are for atoms at rest. Velocities are for the γ ray of 37.13 keV. The coupling is eQVzz, for the ground level's tabulated quadrupole moment Q of −543 mb (Stone, IAEA, INDC(NDS)-0833, 2021).", "The isomer shift is against InSb, from the density at the nucleus by a straight line that is fitted to the measured shifts of 16 sites. In our tests that line put InSb itself at +0.47 mm/s, and not at zero. How well it ranks similar crystals hasn't been tested.", "Spin–orbit coupling is left out, which can move the gradients at and beside Sb. In our tests it moved some heavy elements' by next to nothing, and Bi's in Bi₂Se₃ by over half.", "The remaining notes are on the crystal's structure and ground state.", "The gap of an oxide of Zn, Cd, In or tetravalent Sn in r²SCAN is often half the real one.", "With spin–orbit coupling a gap in r²SCAN is usually too narrow, so it needn't be nearer the real one than the gap without."], "structure": {"cell": {"a": 4.458, "c": 19.675}, "sites": [["Sr", "2a", 0, 0, 0], ["Sr", "2b", 0, 0, 0.25], ["Zn", "4f", "1/3", "2/3", 0.1478], ["Sb", "4f", "1/3", "2/3", 0.6098], ["O", "2c", "1/3", "2/3", 0.25]], "relaxed_in": "r²SCAN", "starting_structure": "a guess, made by putting other elements into another crystal's structure, and relaxing or resizing it with learned potentials"}, "values": {"sites": {"Sb": {"isomer_shift_mm_per_s": 1.55, "quadrupole_coupling_mm_per_s": 6.01, "Vzz_1e21_V_per_m2": -13.7, "asymmetry": 0, "Vzz_axis": "along c"}}}, "ground_state": {"method": "r²SCAN", "program": "dft", "energy_above_hull_meV_per_atom": 0, "magnetic_order": "none"}, "notes_on_the_results": {"notes": ["By Löwdin's projections, Sb's valence shell holds 1.57 s and 4.30 p electrons, of which the p orbital along the axis of Vzz holds 1.48 electrons, and the two across it 1.41 each on average. These counts move charge from anions to cations, so they compare only between sites with like neighbours, and to about 0.03 electron. In our tests an imbalance of under 0.2 electron followed the gradient poorly. In a few test crystals an s electron was worth about −19 mm/s of shift, and a p electron +1."]}, "run_times": {"this_property": ["r²SCAN single point with electric field gradients (14 atoms, 162 k-points): 16 s on 4 vCPUs (AMD EPYC).", "r²SCAN single point (14 atoms, 162 k-points): 23 s on 4 vCPUs (AMD EPYC).", "Together these used 2.6 vCPU-minutes."]}}